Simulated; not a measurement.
{"formula": "LaMn2Al9", "space_group": "P6/mmm", "property": "optical response and colour of a metal", "method": {"name": "r²SCAN", "program": "dft", "known_error": "In our tests on 21 metals, its reflectance near 633 nm missed the measured one by 4 percentage points in the median, but by 19 to 28 in copper, TiN and AuAl₂, and in an earlier test by 38 in VN."}, "notes": ["The spectrum is that of independent particles, without local fields or spin–orbit coupling. The free electrons' damping isn't calculated, but taken as 0.1 eV. The transitions between bands are smeared by 0.1 eV, and their lifetimes, which would smooth peaks and dips, are left out.", "A reflectance is a flat surface's at normal incidence, and the colour is that of its mirror reflection in daylight. They and ε are means over polarisations. The film is free-standing and has that mean ε, and the sunlight is AM1.5G. The sphere is far smaller than the wavelength, and a value for a range is a mean over photon energy. The dip is the lowest clear local minimum from 390 to 750 nm, and its place is only rough.", "These are the figures of the magnetic order that is given, and can change much with that order. The plasma energy and colour can be far off if the moments are false. r²SCAN misplaces the f levels of La, so the transitions from or to them are unreliable.", "The lowest plasmon is taken as the first energy at which ε₁ rises through zero with an ε₂ under 2, or under 5 if that zero is sharp. The strongest peak of energy loss can lie far higher. Over 8 eV ε₁ often grazes zero, so the plasmon can be many eV wide, and another zero could have counted. Its energy hasn't been tested against measurement.", "The remaining notes are on the crystal's structure and ground state.", "r²SCAN can give a metal moments that are too large, or that the real one lacks, and can choose the wrong order."], "structure": {"cell": {"a": 8.023, "c": 3.846}, "sites": [["La", "1a", 0, 0, 0], ["Mn", "2c", "1/3", "2/3", 0], ["Al", "3f", 0.5, 0, 0], ["Al", "6m", 0.2109, 0.4218, 0.5]], "relaxed_in": "r²SCAN", "starting_structure": "a calculated one from the Alexandria database"}, "values": {"unscreened_plasma_energy_of_free_electrons_eV": 2.54, "least_unscreened_plasma_energy_over_polarisations_eV": 2.09, "polarisation_of_plasmon_and_onset": "along c", "lowest_plasmon_eV": 14.99, "interband_onset_eV": null, "reflectance_percent": {"450 nm": 55, "550 nm": 54, "633 nm": 61, "650 nm": 60}, "permittivity_at_633_nm": {"ε1": 1.6, "ε2": 33}, "dip_in_reflectance": {"wavelength_nm": 520, "reflectance_percent": 52}, "interband_ε2": {"0.5 eV": 45, "0.75 eV": 35, "1 eV": 30, "1.25 eV": 32, "1.5 eV": 31, "2 eV": 31, "3 eV": 18, "5 eV": 10}, "colour_CIELAB": {"L*": 80, "a*": 5, "b*": 2, "C*": 5}, "sunlight_absorbed_by_an_opaque_piece_percent": 43, "daylight_through_a_10_nm_film_percent": 19, "width_of_hyperbolic_range_eV": 0.0, "absorption_of_a_small_sphere_in_water_um2_per_um3": {"400 to 700 nm": 12, "700 to 1350 nm": 3.7}, "mean_interband_ε2_from_800_to_2500_nm": 34}, "ground_state": {"method": "r²SCAN", "program": "dft", "energy_above_hull_meV_per_atom": 79, "magnetic_order": "antiferromagnetic"}, "notes_on_the_results": {"notes": ["The free electrons' plasma energy is 2.54 eV (2.1 across c and 3.3 along c). The plasmon is given for light polarised along c, where the crystal conducts best. That polarisation's ε₁ first rises through zero at 0.41 eV, but with an ε₂ of 53 that is too damped to count as a plasmon. The lowest zero that is sharp, or has little loss, is the plasmon at 14.99 eV.", "For light polarised along c, the ε₂ of the transitions between bands is already over 1 at 0.3 eV, the lowest energy that is looked at, so no onset is given. A clear window, in which it stays under 1 just above the plasmon, is looked for only where the plasmon lies under 5 eV.", "The absorption of a small sphere of it in water has no strong, clear peak between 0.5 and 5 eV, but rises to 48 μm² per μm³ by 5 eV. The sphere's plasmon needs ε₁ near −3.5 and a small ε₂.", "From 0.60 eV to 0.98 eV, ε₁ is negative for one polarisation and positive for another, and that is the widest of several such stretches. But to count as hyperbolic it has to be larger in size than ε₂ in both, and no such range is 0.05 eV wide. Within that stretch it comes nearest at 0.88 eV, where ε is 25 + 33i across c and −7.3 + 27i along c."]}, "run_times": {"this_property": ["r²SCAN single point with independent-particle optics (12 atoms, 468 k-points, 120 bands, k·p interpolation between the k-points, spin-polarised): 66 s on 16 vCPUs (AMD EPYC)."]}}